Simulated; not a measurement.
{"what": "The passage of one Hf atom through monolayer 1H-MoS₂ with Re in place of one Mo.", "series": ["Metals through monolayer 1H-MoS₂ with Re in place of one Mo (the metal changes)", "Hf through openings in monolayer 1H-MoS₂ (the opening changes)"], "method": "Plane-wave PAW DFT in our DFT code, with a smooth cutoff about 450 eV, Gaussian smearing of 0.01 eV, a dipole correction and a search for lower electronic states at each minimum and top. Structures, and every value that names no other method, are from r²SCAN+rVV10 on Γ alone, at its own lattice constant. The values of HSE06+rVV10, rev-vdW-DF2, RPBE are single points at those structures, and not their own minima or saddles. HSE06's rVV10 has our DFT code's own fitted damping. RPBE has no dispersion. Each value under energies includes the change that r²SCAN+rVV10 gave on a Γ-centred 3×3 k-mesh. The periodic cell is neutral, with one guest, and the sheet free-standing, with no substrate, metal film or field. Energies are static, with no zero-point or thermal terms, and with collinear spin and no spin–orbit coupling.", "search": "The learned potential PET-MAD-S 1.6 proposed the structures: it dropped the atom on up to ten spots of each face (or of one, where they're alike) and put it at 16 random places in the sheet, all within 2.4 Å of the defect's middle, and relaxed 12 ways through, of which 2 had their minima relaxed in DFT. The minima and tops given here were then relaxed in r²SCAN+rVV10, with every atom free and the cell fixed, the tops by a climbing elastic band. The atom was also dropped into the widest channel in r²SCAN+rVV10 itself. The path is the lowest over all those hops, which may be joined through copies by symmetry. Hops that looked far lower than the highest weren't climbed. No path was tried on which the atom stays behind in place of one of the sheet's, so a lower route may exist.", "lab_check": "The barriers are unchecked, as we found no measured one for a metal's passage through a known opening. Against related measurements, mostly on supported sheets or bulk crystals, r²SCAN+rVV10 missed two of our marks. Taking a top under the free atom's energy plus 0.3 eV as passable, it gave 4 of 5 reported outcomes (3 of them inferred with DFT's help), but not the only one that was blocked, Au at bilayer silica. For K on graphene it gave a binding 46% (0.46 eV) stronger, and a height just over 7% lower, than those on graphite, against marks of 25% and 7%. It met our marks on 6 bond lengths in graphene's holes (1.2% off on average; 4 are EXAFS fits of N-doped carbon powders) and on adatoms' sites and magnetism (5 of 6 right, but not Co's site).", "known_errors": "The search can miss a lower path or minimum. A second one, with other random starts and twice the effort, moved 5 of 58 random cases' barriers by over 0.1 eV: one down by 0.4 eV (53%), and four up by 8 to 14%. Another learned potential led DFT to a barrier over 0.1 eV lower in 2 of 27 (by 4 to 5%), and to such a deeper minimum in 1 of 28 (by 7% of its binding). Cells about twice as large moved 10 barriers by 0.05 eV on average (1.5% of their mean, but 45% of the smallest), and their binding energies by up to 7%, though the cases that depend most on the k-mesh weren't among them. In 4 cases VASP, on the same structures, differed by up to 0.02 eV in the barrier (at most 8%) and up to 0.13 eV in the binding energy (29% of that one).", "definitions": "A minimum counts if the guest has pulled none of the sheet's atoms from its place and lies within 3.2 Å of the defect's axis, or else only where no other was found. A landing is the lowest such one that an atom dropped from that side relaxed into, which can lie within the sheet, or at which the proposed paths stopped at over 2.1 Å from the middle on that side, if the way from there has the same top. A barrier is the path's top over that landing, so it leaves out the energy to get away again afterwards. The binding energy is the free atom's and the empty sheet's, less that of the deepest minimum that counts, which needn't lie on the path. A height is over the sheet's middle plane, as that lies about the atom. The solid metal is hcp Hf.", "empty_sheet": {"cell": "Mo26S54Re1", "unstrained_lattice_constant_A": 3.172, "faces_are_alike": true, "widest_straight_channel_radius_to_the_nuclei_A": 1.83, "cell_moment_muB": {"r²SCAN+rVV10": 1.0, "HSE06+rVV10": 1.0, "rev-vdW-DF2": 1.0, "RPBE": 1.0}, "about_the_moments": "On the finer k-mesh r²SCAN+rVV10 gives the cell 0.78 μB, so these moments, and the splitting of any levels, come partly from the coarser one.", "highest_filled_and_lowest_empty_level_from_the_upper_vacuum_eV": {"r²SCAN+rVV10": [-4.59, -4.41], "HSE06+rVV10": [-4.72, -4.29]}, "about": "This is the lowest form that was found from starts near the plain cut. One whose atoms have hopped to other sites could be lower.", "largest_move_as_the_opening_relaxed_A": 0.03}, "free_atom_moment_muB": {"r²SCAN+rVV10": 2.0, "HSE06+rVV10": 2.0, "rev-vdW-DF2": 2.0, "RPBE": 2.0}, "energies": {"barrier_from_above_eV": {"r²SCAN+rVV10": 1.59, "HSE06+rVV10": 1.15, "rev-vdW-DF2": 1.73, "RPBE": 1.91}, "binding_energy_eV": {"r²SCAN+rVV10": 4.61, "HSE06+rVV10": 4.68, "rev-vdW-DF2": 4.33, "RPBE": 3.59}, "top_over_the_free_atom_eV": {"r²SCAN+rVV10": -2.33, "HSE06+rVV10": -2.78, "rev-vdW-DF2": -2.05, "RPBE": -1.08}, "top_over_the_deepest_minimum_eV": {"r²SCAN+rVV10": 2.28, "HSE06+rVV10": 1.89, "rev-vdW-DF2": 2.28, "RPBE": 2.51}, "deepest_minimum_over_the_solid_metal_eV": {"r²SCAN+rVV10": 2.08}, "top_over_the_solid_metal_eV": {"r²SCAN+rVV10": 4.36}, "deepest_minimum_over_an_adatom_on_the_perfect_sheet_eV": {"r²SCAN+rVV10": -1.81, "HSE06+rVV10": -2.04, "rev-vdW-DF2": -1.71, "RPBE": -1.66}, "top_over_an_adatom_on_the_perfect_sheet_eV": {"r²SCAN+rVV10": 0.47, "HSE06+rVV10": -0.15, "rev-vdW-DF2": 0.57, "RPBE": 0.86}}, "rates": {"about": "log₁₀ of the passages a second of an atom at the upper landing, by Arrhenius's law with an assumed, and not calculated, attempt frequency of 10¹³ per second. It leaves out getting away on the far side, and the atom's leaving by easier ways.", "at_100_C": {"r²SCAN+rVV10": -8.5, "HSE06+rVV10": -2.5, "rev-vdW-DF2": -10.4, "RPBE": -12.8, "spread_in_decades": 10.3}, "at_400_C": {"r²SCAN+rVV10": 1.1, "HSE06+rVV10": 4.4, "rev-vdW-DF2": 0.0, "RPBE": -1.3, "spread_in_decades": 5.7}}, "landing_from_above": {"nearest_neighbours_A": {"S": [2.29, 2.37, 2.37], "Re": [2.63]}, "guest_hirshfeld_moment_muB": 0.25, "guest_bader_charge_e": 1.69, "sheet_bonds_opened": ["Re–S from 2.38 to 3.64 Å"], "largest_move_of_a_sheet_atom_A": 0.9, "cell_moment_muB": {"r²SCAN+rVV10": 1.0, "HSE06+rVV10": 1.0, "rev-vdW-DF2": 1.0, "RPBE": 1.0}, "highest_filled_and_lowest_empty_level_from_the_upper_vacuum_eV": {"r²SCAN+rVV10": [-4.49, -4.14], "HSE06+rVV10": [-4.69, -4.0]}}, "top_of_the_path": {"nearest_neighbours_A": {"S": [2.32, 2.43, 2.52, 2.52], "Re": [2.54], "Mo": [2.91, 2.91, 3.44, 3.44]}, "guest_hirshfeld_moment_muB": 0.05, "guest_bader_charge_e": 1.84, "sheet_bonds_opened": ["Mo–Re from 3.18 to 4.86 Å", "Mo–Re from 3.18 to 4.86 Å", "Re–S from 2.38 to 4.85 Å", "Re–S from 2.38 to 3.64 Å"], "sheet_bonds_made": ["Re–S from 3.99 to 2.42 Å", "Re–S from 3.99 to 2.55 Å"], "largest_move_of_a_sheet_atom_A": 1.61, "cell_moment_muB": {"r²SCAN+rVV10": 1.0, "HSE06+rVV10": 1.0, "rev-vdW-DF2": 1.0, "RPBE": 1.0}, "highest_filled_and_lowest_empty_level_from_the_upper_vacuum_eV": {"r²SCAN+rVV10": [-5.04, -4.7], "HSE06+rVV10": [-5.28, -4.54]}, "energy_of_bending_the_sheet_alone_eV": 7.64}, "lower_minimum_with_an_atom_of_the_sheet_out_of_its_place": {"under_the_deepest_that_counts_eV": 1.25, "from_the_axis_A": 1.63, "nearest_neighbours_A": {"S": [2.23, 2.65, 2.65], "Mo": [2.83, 3.23], "Re": [2.85]}, "sheet_bonds_opened": ["Re–S from 2.38 to 4.69 Å", "Mo–S from 2.41 to 4.29 Å", "Mo–S from 2.41 to 4.80 Å"]}, "structures": {"about": "Cartesian positions in Å, from r²SCAN+rVV10, of the guest and of 24 of the sheet's atoms about its way.", "cell": [[14.276, 8.242, 0.0], [-14.276, 8.242, 0.0], [0.0, 0.0, 17.0]], "empty": ["Mo 3.18 0.01 0.00", "S -3.18 1.84 1.56", "S -3.18 1.84 -1.56", "Re 0.00 0.00 0.00", "S 1.57 -0.91 1.54", "S 1.57 -0.91 -1.54", "Mo -1.60 2.75 0.00", "S 0.00 1.81 1.54", "S 0.00 1.81 -1.54", "S -1.59 4.58 1.56", "Mo 1.60 2.75 0.00", "S 3.18 1.84 1.56", "S 3.18 1.84 -1.56", "Mo -1.58 -2.76 0.00", "S 0.00 -3.67 1.56", "S 0.00 -3.67 -1.56", "Mo 1.58 -2.76 0.00", "S -3.17 -3.66 1.56", "S -3.17 -3.66 -1.56", "S -4.76 -0.91 1.56", "S -4.76 -0.91 -1.56", "Mo -3.18 0.01 0.00", "S -1.57 -0.91 1.54", "S -1.57 -0.91 -1.54"], "landing_from_above": ["Hf -0.20 -0.11 2.54", "Mo 3.23 -0.05 -0.04", "S -3.23 1.89 1.65", "S -3.17 1.78 -1.45", "Re 0.40 0.23 0.01", "S 1.81 -1.04 1.69", "S 1.63 -1.00 -1.53", "Mo -1.64 2.81 0.06", "S 0.00 2.09 1.69", "S -0.06 1.91 -1.54", "S -1.60 4.67 1.56", "Mo 1.58 2.83 -0.05", "S 3.19 1.84 1.50", "S 3.16 1.82 -1.60", "Mo -1.60 -2.80 0.19", "S 0.02 -3.74 1.65", "S -0.05 -3.63 -1.45", "Mo 1.61 -2.83 0.06", "S -3.27 -3.79 1.61", "S -3.12 -3.61 -1.48", "S -4.91 -0.94 1.61", "S -4.69 -0.90 -1.48", "Mo -3.22 0.01 0.19", "S -2.15 -1.24 2.14", "S -1.42 -0.82 -1.15"], "top_of_the_path": ["Hf -0.59 -0.34 1.01", "Mo 3.57 -0.25 -0.14", "S -3.23 1.89 1.68", "S -3.19 1.72 -1.41", "Re 1.40 0.81 -0.08", "S 1.77 -0.97 1.62", "S 1.71 -1.00 -1.55", "Mo -1.65 2.79 0.06", "S 0.04 2.02 1.62", "S -0.01 1.98 -1.55", "S -1.58 4.66 1.55", "Mo 1.57 3.22 -0.14", "S 3.09 1.78 1.36", "S 3.14 1.81 -1.65", "Mo -1.73 -2.90 0.26", "S 0.02 -3.74 1.68", "S -0.10 -3.62 -1.41", "Mo 1.59 -2.82 0.06", "S -3.38 -3.86 1.67", "S -3.21 -3.66 -1.46", "S -5.03 -0.99 1.67", "S -4.77 -0.94 -1.46", "Mo -3.38 -0.04 0.26", "S -2.27 -1.31 2.28", "S -1.63 -0.94 -1.10"]}, "run_times": ["relaxation with r²SCAN+rVV10 in our DFT code (3 atoms): 6 s on 8 vCPUs (AMD EPYC).", "starting structures, relaxed by the learned potential PET-MAD-S 1.6 (81 atoms): 41 s on 4 vCPUs (AMD EPYC).", "r²SCAN+rVV10 relaxations in our DFT code, with searches for lower electronic states, 16 runs (81 to 82 atoms): 72 to 7,229 s each on 16 vCPUs (AMD EPYC, AMD EPYC 9755, Intel Xeon).", "a search for resting places and paths, by the learned potential PET-MAD-S 1.6 (82 atoms): 1,671 s on 8 vCPUs (AMD EPYC).", "r²SCAN+rVV10 climbing elastic band in our DFT code, with a search for lower electronic states at its top, 4 runs (82 atoms): 1,780 to 3,825 s each on 16 vCPUs (AMD EPYC, Intel Xeon).", "single points in our DFT code, with searches for lower electronic states, by r²SCAN+rVV10, rev-vdW-DF2, RPBE, 5 runs (1 to 82 atoms): 75 to 1,212 s each on 16 vCPUs (AMD EPYC, AMD EPYC 9755).", "HSE06+rVV10 single point in our DFT code, started from r²SCAN+rVV10's, with searches for lower electronic states, 3 runs (82 atoms): 39 to 51 s each on one H100.", "single points in our DFT code, with searches for lower electronic states, by r²SCAN+rVV10 (81 atoms): 234 s on 16 vCPUs (AMD EPYC 9755).", "HSE06+rVV10 single point in our DFT code, started from r²SCAN+rVV10's, with searches for lower electronic states, 2 runs (1 to 81 atoms): 18 to 29 s each on one H200.", "r²SCAN+rVV10 relaxation of the solid metal in our DFT code (2 atoms): 29 s on 8 vCPUs (AMD EPYC)."]}